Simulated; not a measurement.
{"formula": "CdCl2", "space_group": "R-3m", "property": "the electronic and static permittivities, Born charges and optical vibrations at Γ", "method": {"name": "the dielectric response, starting from the crystal as relaxed in B3LYP", "program": "our DFT code", "run_in": "B3LYP", "as_run": ["Our DFT code calculated the response to a field and the vibrations at Γ by perturbation theory in B3LYP, for the relaxed crystal."], "by_quantity": ["birefringence: B3LYP, of the electrons alone, at long wavelengths; in size", "refractive index: B3LYP, of the electrons alone, at long wavelengths"], "in_general": "Perturbation theory gives the electronic permittivity and, except in most magnets, the Born charges. Where it can't take the ground state's functional, another stands in. Harmonic vibrations give the ions' part. Against measurements, r²SCAN's electronic permittivity was typically 5% off (HSE06's 2%), at worst 31% high or 66% low, and the top frequency 3%. Across 120 crystals, r²SCAN's static permittivity was typically 4% off below 20, and 21% above. Our DFT code gives the electrons' response and force constants. A repeat uses VASP. Our own scripts take slopes where runs give only forces or Berry phases, impose symmetry and sum rules, find the modes, and apply Gonze and Lee's formulas."}, "notes": ["Our DFT code calculated the response to a field and the vibrations at Γ by perturbation theory in B3LYP, for the relaxed crystal."], "caution": "Some of these results are doubtful; see the notes after them.", "values": {"electronic_permittivity": 2.29, "static_permittivity": 4.9, "refractive_index": 1.512, "birefringence": 0.275, "lowest_optical_vibration_at_Γ_in_cm⁻¹": 115, "highest_vibration_at_Γ_without_the_longitudinal_shift_in_cm⁻¹": 209, "highest_vibration_at_Γ_with_the_longitudinal_shift_in_cm⁻¹": 222}, "structure": {"cell": {"a": 3.953, "c": 26.648}, "sites": [["Cd", "3a", 0, 0, 0], ["Cl", "6c", 0, 0, 0.28]], "relaxed_in": "B3LYP", "starting_structure": "a measured one from the Crystallography Open Database"}, "notes_on_the_results": {"notes": ["Electronic permittivity ε∞, with the ions held: 2.56 in the plane of a and b and 1.75 along c, with a mean of 2.29. Well below the gap and above the vibrations, the mean gives a refractive index of 1.512, and the birefringence is 0.275, with the lower index for a field along c.", "Born charges in e, as means over directions: Cd +2.15 (principal values +1.01, +2.72 and +2.72), Cl −1.08 (principal values −1.36, −1.36 and −0.51).", "Static permittivity, with the ions free and the cell held: 6.43 in the plane of a and b and 1.97 along c, with a mean of 4.95. Of the 2.66 that the ions add to the mean, 2.58 comes from the vibration at 134 cm⁻¹ (kinetic energy 61% Cl and 39% Cd). The polar vibrations' mean frequency, weighted by what each adds and taken over inverse squares, is 135 cm⁻¹.", "Optical vibrations at Γ, without the longitudinal shift, in cm⁻¹: 115 (×2), 134* (×2), 208, 209*. Those marked * are infrared-active. The lowest one's kinetic energy is 100% Cl, and the highest one's 61% Cl and 39% Cd. With the field that a long polar wave brings, the highest frequency in any direction is 222 cm⁻¹."], "on_the_method": {"caveats": ["Its layers, chains or molecules are all but unbound in this functional, so its volume probably depends on where the relaxation stopped."]}}, "run_times": {"this_calculation": ["Our DFT code, B3LYP DFPT Γ-point phonons with their ground state (3 atoms, 100 k-points): 6.0 min on 16 vCPUs (AMD EPYC).", "Our DFT code, B3LYP single point (3 atoms, 25 k-points): 10 s on 16 vCPUs (AMD EPYC).", "Our DFT code, B3LYP DFPT permittivity and Born charges with their ground state, 2 runs (3 atoms): 58 s (25 k-points) and 2.0 min (100 k-points) on 16 vCPUs (AMD EPYC).", "Together these used 2.4 vCPU-hours."]}}